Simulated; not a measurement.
{"formula": "C4H18N2O9P2", "space_group": "P-1", "property": "effective masses", "method": {"name": "r²SCAN+rVV10 without spin–orbit coupling or phonons, as the bare bands' conductivity masses, averaged over each edge's carriers at 300 K", "program": "The DFT code and BoltzTraP2 26.3.1"}, "notes": ["A carrier's mass is the harmonic mean over directions.", "The distance to the next band is the least at one k-point, among the states within 0.1 eV of the edge.", "A density-of-states mass gives the effective density of states at 300 K, and can lie under the conductivity mass where a band isn't parabolic.", "Values are capped at 50 mₑ. A heavier mass is only rough, and the interpolation's noise can make it far too light.", "The remaining notes are on the crystal's structure and ground state.", "In a crystal of molecules, the gap in r²SCAN+rVV10 was typically 35 to 45% narrower than by G₀W₀ in our tests."], "caution": "Some of these results are doubtful; see the notes after them.", "values": {"electron_mass_mₑ": 0.96, "electron_masses_by_direction_mₑ": {"at 21° from the normal to the ab plane": 0.69, "at 23° from the normal to the ac plane": 1.0, "at 11° from a": 1.5}, "electron_density_of_states_mass_mₑ": 1.0, "effective_density_of_conduction_states_at_300_K_per_cm3": 2.5e+19, "conduction_bottom_at": "Γ", "distance_to_the_next_conduction_band_eV": 1.13, "hole_mass_mₑ": 12, "hole_masses_by_direction_mₑ": {"at 9° from a": 6.1, "at 6° from c": 14, "normal to the ac plane": "over 50"}, "hole_density_of_states_mass_mₑ": 8.7, "effective_density_of_valence_states_at_300_K_per_cm3": 6.4e+20, "valence_top_at": "Γ", "distance_to_the_next_valence_band_eV": 0.01}, "structure": {"cell": {"a": 7.967, "b": 8.691, "c": 8.86, "alpha": 93.07, "beta": 93.03, "gamma": 108.99}, "sites": [["C", "2i", 0.1175, 0.2183, 0.0445], ["C", "2i", 0.132, 0.3846, 0.1145], ["C", "2i", 0.1565, 0.2025, 0.5732], ["C", "2i", 0.1769, 0.3657, 0.6535], ["H", "2i", 0, 0.3816, 0.1464], ["H", "2i", 0.0191, 0.1822, 0.9476], ["H", "2i", 0.0289, 0.1555, 0.5075], ["H", "2i", 0.0629, 0.352, 0.7222], ["H", "2i", 0.0788, 0.127, 0.1273], ["H", "2i", 0.1647, 0.1142, 0.6539], ["H", "2i", 0.1776, 0.4772, 0.0327], ["H", "2i", 0.1757, 0.4545, 0.5705], ["H", "2i", 0.23, 0.7482, 0.5279], ["H", "2i", 0.2779, 0.1084, 0.404], ["H", "2i", 0.2827, 0.5338, 0.2838], ["H", "2i", 0.2845, 0.1038, 0.9472], ["H", "2i", 0.2944, 0.3009, 0.3882], ["H", "2i", 0.3236, 0.8308, 0.028], ["H", "2i", 0.3341, 0.301, 0.9116], ["H", "2i", 0.3862, 0.5382, 0.7545], ["H", "2i", 0.388, 0.2457, 0.0839], ["H", "2i", 0.4233, 0.2546, 0.5237], ["P", "2i", 0.3469, 0.853, 0.2777], ["P", "2i", 0.3438, 0.8542, 0.7483], ["O", "2i", 0.1843, 0.7785, 0.6263], ["O", "2i", 0.2141, 0.9406, 0.2782], ["O", "2i", 0.2565, 0.4206, 0.2427], ["O", "2i", 0.2732, 0.9053, 0.8902], ["O", "2i", 0.3409, 0.418, 0.7444], ["O", "2i", 0.3285, 0.721, 0.3868], ["O", "2i", 0.3613, 0.7764, 0.1171], ["O", "2i", 0.4551, 0.7458, 0.7663], ["O", "2i", 0.456, 0.018, 0.6727], ["N", "2i", 0.2923, 0.2186, 0.9933], ["N", "2i", 0.2988, 0.2187, 0.4677]], "relaxed_in": "r²SCAN+rVV10", "starting_structure": "a measured one from the Crystallography Open Database"}, "ground_state": {"method": "r²SCAN+rVV10", "program": "dft", "energy_above_hull_meV_per_atom": 83, "magnetic_order": "none"}, "notes_on_the_results": {"notes": ["Holes, whose edge lies at Γ: 6.10 mₑ at 9° from a, 14.1 at 6° from c and 120 normal to the ac plane, with a harmonic mean of 12.3. Their density-of-states mass, with all bands and valleys, is 8.70 mₑ. At the edge's own wavevector, the next band lies 0.16 eV lower. Among the states within 0.1 eV of the edge, that vertical distance falls to about 0.01 eV.", "The remaining notes are on the crystal's structure and ground state.", "Its volume ends 5% smaller than in the measured structure from which it began. The calculation leaves out thermal and zero-point expansion."], "on_the_method": {"known_error": "We have no test on crystals of molecules or on bands as narrow as its holes', whose masses depend strongly on the functional, and whose real carriers often hop as small polarons."}}, "run_times": {"this_property": ["r²SCAN+rVV10 single point with band energies, 5 runs (70 atoms, 18 k-points): from 40 s (bands at 61 k-points) to 84 s (bands at 320 k-points) on 16 vCPUs (Intel Xeon), summing to 5.6 min.", "BoltzTraP2, band interpolation and Boltzmann transport (70 atoms, 8 bands, 585 irreducible k-points): 6 s on 4 vCPUs (AMD EPYC).", "Together these used 89 vCPU-minutes."]}}